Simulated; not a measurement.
{"formula": "NiGeO3", "space_group": "R-3", "property": "lattice thermal conductivity", "of": {"temperature_K": 600}, "method": {"name": "the phonons' Boltzmann equation with three-phonon, four-phonon and isotope scattering but none by spins, and wave-like tunnelling between branches, on forces from r²SCAN+U", "program": "The DFT code, phono3py 4.13 and FourPhonon 1.3, with our own scripts for the force constants", "known_error": "In our test of r²SCAN near 300 K on 44 crystals that are bonded in three dimensions, it lay typically 13% above single crystals' measured values and 50% above polycrystals', and one in ten was off by a factor of 2. None of those was a metal or a magnet, or held hydrogen."}, "notes": ["The crystal is taken as perfectly ordered, and any mixing of its elements on one kind of site, as in a solid solution, would usually lower the conductivity, and greatly if their masses differ widely.", "The conductivity is a mean over directions, for the perfect lattice as it is at 0 K, whether or not that survives to this temperature.", "The force constants were fitted to the forces in 70 randomly displaced supercells, with Born charges found by perturbation theory with PBEsol+U, on the crystal as relaxed in that, with a U of 6.2 eV on Ni.", "The forces are those of the antiferromagnetic state that was calculated, at 0 K. Heat that the spins carry is left out, and so is their scattering of phonons. That scattering would lower the lattice's part, above all where the spins are disordered. In our test at 300 K, MnF₂, MnO and MnTe, and NiO and Fe₂O₃ with a U, came out at 0.7 to 1.4 times their measured conductivities, but Cr₂O₃ at 3.4 times.", "The strongest bonds set the cubic forces' share, which says little of a loosely held atom.", "The carriers' medians are weighted by the heat that each mode carries, and that of the free path needn't be the product of the other two. These medians follow whichever modes still carry the heat, so more scattering can raise them.", "Branches are counted from the lowest at each wavevector.", "The phonons' mesh has 1,089 wavevectors, and a listed mode's share of the heat is that of all its equivalent wavevectors together. The modes nearest Γ also stand for the longer waves that the mesh misses, so their shares, and those of the lowest frequencies, depend on the mesh.", "Tunnelling between branches is in the conductivity, and is left out of the shares of the heat and of the medians.", "The grains' walls are taken to scatter every phonon. The values by axis within one grain have the bulk crystal's tunnelling.", "The heat capacity and the diffusivity too are the vibrations' alone.", "Wavevectors q are in the reciprocal axes of the conventional cell.", "The remaining notes are on the crystal's structure and ground state.", "In our tests on oxides of divalent Mn or Ni, the gap in r²SCAN with a U was mostly too narrow, by up to 1.8 eV.", "r²SCAN+U can choose the wrong magnetic order, or give one to a crystal that really has none."], "values": {"conductivity_W_per_m_K": 8.2, "conductivity_by_axis_W_per_m_K": {"a": 8.5, "b": 8.5, "c": 7.5}, "isotopically_pure_conductivity_W_per_m_K": 8.3, "conductivity_in_100_nm_grains_W_per_m_K": 5.7, "conductivity_by_axis_within_one_100_nm_grain_W_per_m_K": {"a": 6.0, "b": 6.0, "c": 5.1}, "frequency_below_which_heat_is_carried_in_100_nm_grains_cm-1": {"50%": 113, "90%": 253}, "percent_of_heat_by_the_lowest_three_branches_in_100_nm_grains": 76, "lattice_thermal_diffusivity_mm2_per_s": 2.1, "isochoric_heat_capacity_MJ_per_m3_K": 3.93, "heat_carriers": {"median_free_path_nm": 28, "median_speed_km_per_s": 4.0, "median_lifetime_ps": 6.2, "percent_of_heat_capacity_that_carries_half_the_heat": 0.61}, "frequency_below_which_heat_is_carried_cm-1": {"50%": 91, "90%": 228}, "percent_of_heat_by_frequency_cm-1": {"0 to 50": 18, "50 to 100": 38, "100 to 150": 25, "150 to 200": 6, "200 to 250": 6, "250 to 300": 3, "over 300": 5}, "percent_of_heat_by_branch": {"1": 22, "2": 31, "3": 30, "4": 2, "5": 1, "6": 2, "7 to 30": 12}, "modes_that_carry_the_most_heat": [{"branch": 3, "at": "q = (1/11, 0, 0)", "equivalent_wavevectors": 6, "frequency_cm-1": 57, "speed_km_per_s": 7.9, "lifetime_ps": 27, "percent_of_heat": 8.5}, {"branch": 2, "at": "q = (1/11, 0, 1/3)", "equivalent_wavevectors": 6, "frequency_cm-1": 47, "speed_km_per_s": 4.3, "lifetime_ps": 43, "percent_of_heat": 3.9}, {"branch": 3, "at": "q = (0, 0, 1/3)", "equivalent_wavevectors": 2, "frequency_cm-1": 58, "speed_km_per_s": 7.1, "lifetime_ps": 32, "percent_of_heat": 3.7}, {"branch": 2, "at": "q = (1/11, 0, 0)", "equivalent_wavevectors": 6, "frequency_cm-1": 32, "speed_km_per_s": 4.5, "lifetime_ps": 34, "percent_of_heat": 3.5}, {"branch": 1, "at": "q = (0, 1/11, 1/3)", "equivalent_wavevectors": 6, "frequency_cm-1": 44, "speed_km_per_s": 4.3, "lifetime_ps": 29, "percent_of_heat": 2.7}, {"branch": 2, "at": "q = (0, 1/11, 1/3)", "equivalent_wavevectors": 6, "frequency_cm-1": 47, "speed_km_per_s": 4.3, "lifetime_ps": 27, "percent_of_heat": 2.5}, {"branch": 1, "at": "q = (1/11, 0, 0)", "equivalent_wavevectors": 6, "frequency_cm-1": 26, "speed_km_per_s": 3.7, "lifetime_ps": 36, "percent_of_heat": 2.4}, {"branch": 3, "at": "q = (1/11, 0, 1/3)", "equivalent_wavevectors": 6, "frequency_cm-1": 79, "speed_km_per_s": 7.2, "lifetime_ps": 8.5, "percent_of_heat": 2.2}], "heat_capacity_weighted_anharmonic_linewidth_percent_of_frequency": 2.8, "cubic_forces_at_classical_thermal_displacements_percent_of_harmonic": 18, "four_phonon_percent_of_heat_carrying_phonons_scattering": 6, "tunnelling_percent_of_conductivity": 6}, "structure": {"cell": {"a": 4.929, "c": 13.738}, "sites": [["Ni", "6c", 0, 0, 0.1448], ["Ge", "6c", 0, 0, 0.3469], ["O", "18f", 0.0185, 0.3736, 0.9231]], "relaxed_in": "r²SCAN+U (U = 2.4 eV on Ni)", "starting_structure": "a calculated one from the Alexandria database"}, "ground_state": {"method": "r²SCAN+U", "program": "dft", "energy_above_hull_meV_per_atom": 25, "magnetic_order": "antiferromagnetic"}, "notes_on_the_results": {"notes": ["The conductivity would be 6% higher without four-phonon scattering, and unchanged in the relaxation-time approximation.", "Our own correction for the longest sound waves, which phono3py's mesh samples poorly, gives 13% of the conductivity.", "Tunnelling isn't calculated again for the mean values without four-phonon scattering, with one isotope of each element and in grains, but is held at 0.53 W/(m K).", "By the fitted force constants, the lowest optical mode at Γ is 179 cm⁻¹, moving the atoms mostly along c, with 52% of its kinetic energy on Ni and 46% on Ge; and the lowest mode of the waves that double the cell, at q = (0, 0, 3/2), is 118 cm⁻¹, moving the atoms mostly perpendicular to c, with 66% of its kinetic energy on Ge and 25% on O.", "A separate calculation of its harmonic spectrum, by frozen waves, found no imaginary mode at its own wavevectors."]}, "run_times": {"this_property": ["Drawing of randomly displaced supercells: 3 s on 4 vCPUs (AMD EPYC).", "r²SCAN+U single point, 74 runs (spin-polarised): from 16 s (60 atoms, 6 k-points) to 1.7 min (100 atoms, 6 k-points) on 16 vCPUs, summing to 45 min.", "PBEsol+U single point (20 atoms, 50 k-points, spin-polarised): 10 s on 4 vCPUs (Intel Xeon).", "PBEsol+U single point (20 atoms, 242 k-points, spin-polarised): 9 s on 16 vCPUs (Intel Xeon 6975P-C).", "PBEsol+U relaxation (20 atoms, 50 k-points, spin-polarised, 6 steps): 16 s on 4 vCPUs (Intel Xeon 6975P-C).", "PBEsol+U single point with band energies, 2 runs (20 atoms, 242 k-points, spin-polarised): 17 s (bands at 18 k-points) and 20 s (bands at 69 k-points) on 4 vCPUs.", "PBEsol+U DFPT permittivity and Born charges with their ground state (20 atoms, 50 k-points, 72-point k-mesh for the field's response in a reduced basis, spin-polarised): 90 s on 16 vCPUs (AMD EPYC).", "phono3py and FourPhonon, phonon Boltzmann transport with three-phonon scattering and randomly sampled four-phonon processes, after a fit of force constants to given forces (10 atoms, 1,089 three-phonon q-points): 5.3 min on 16 vCPUs (AMD EPYC).", "Together these used 14 vCPU-hours."]}}